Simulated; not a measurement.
{"fragment": "SiH3", "formula": "SiH3", "covered_by": "PF3*, 7 in the cell, or 4.4 a nm²", "face": "PtSi(011)", "about": "Part of a network of reactions for the thermal atomic layer deposition of PtSi on itself. The slab was cut from the crystal at rev-vdW-DF2's lattice (a = 5.657, b = 3.626, c = 5.967 Å), and is 8.2 Å thick, with its lowest 50% of atoms held and Si outermost. In rev-vdW-DF2 it had the lowest surface energy of 37 endings of 9 low-index faces that aren't polar, each in its smallest cell, at chemical potentials midway between those of the film's equilibria with its two neighbouring solids. In rev-vdW-DF2's tests of this slab with Cl, CO and an adatom, a finer k-mesh than the energies' moved an energy of adsorption by up to 0.02 eV (1.4%), and more held layers by 0.11 eV (9.7%), where the percentages are of those energies' mean size.", "method": "Plane-wave PAW DFT in our DFT code. rev-vdW-DF2 made the structures and vibrations, from starts that learned potentials proposed, and r²SCAN+rVV10, optB88-vdW and RPBE are single points on those structures. optB88-vdW is close kin to rev-vdW-DF2, so their agreement shows little. RPBE has no dispersion, so it binds large fragments too weakly, to the slab and to each other. A star marks what is adsorbed. Energies are electronic, with no zero-point energy unless they say so. PET-MAD ran with D3 dispersion. The slab is Pt48Si48, with its lowest 48 atoms held, in a cell of 1.58 nm² by 25 Å, with a dipole correction. Its k-mesh is 2×2 shifted for structures and 2×2 shifted for energies, which are extrapolated from a Gaussian smearing of 0.2 eV. Each energy had a search for lower electronic states. rev-vdW-DF2's also tested for a magnet, and the other methods have spin only where it found one. In a bond or a structure the slab's atoms are marked (s) and the layer's (l), and z is from the slab's highest atom under the layer alone. Atoms count as bonded within 1.22 times the sum of their covalent radii plus 0.1 Å, and hollows of different stacking aren't told apart. Wavenumbers are with the slab held still, so by the reduced mass the stretch of a bond to one of its atoms is too low, by up to about half where that atom is much the lighter. The layer is held still too, so the stretch of a heavy atom's bond to one of its light atoms can be several times too low. The layer's copies are spectators, and whatever the equation names is added to them. Every structure has that same count, which stay whole on the slab but are arranged anew, and its energy is taken against the layer alone, as its own search arranged it, which needn't be the lowest way. What is added can squeeze the spectators into the rest of a small cell, which can cost more than on a wide face at this coverage. Only a metal atom that is added, bare or in a complex, may bond to spectators, and not if one of its ligands is their like. Any other bond to one counts as another species, and so as another step. Whether such a layer would form, or last at a process's temperature, isn't tested here.", "the_layer_alone_in_rev-vdW-DF2": {"copies_by_their_bonds": {"P to 1 Pt": 3, "P to 1 Si": 2, "P to 2 Si": 2}}, "known_errors": ["Against 9 binding energies of H, O and small molecules on Ru, Rh and Ir, derived from measurements, the mean absolute error was 0.33 eV (29% of the mean size) in rev-vdW-DF2, 0.49 (43%) in r²SCAN+rVV10, 0.33 (29%) in optB88-vdW and 0.29 (25%) in RPBE. In rev-vdW-DF2, all of them were too strong. RPBE's error is mostly that of NH₃ and two alkanes, which it binds too weakly or not at all. In rev-vdW-DF2, 7 differences between them of over 0.2 eV (0.61 on average) were 25% off, and 100% had the right sign. So rev-vdW-DF2 missed our pass mark (0.2 eV and 25%, with differences under 50% off and 85% right in sign). Trends between faces are barely tested. No measured case had a halogen, a precursor or a large ligand, or was on Mo or a compound.", "That check is of clean faces. Among spectators only two values were checked, water's binding among O on Ru and CO's barrier to burning among O on Rh (with 0.44 of a layer, against the measured 0.5), and the mean absolute error was 0.18 eV (20% of the mean size) in rev-vdW-DF2, 0.33 (37%) in r²SCAN+rVV10, 0.18 (21%) in optB88-vdW and 0.27 (30%) in RPBE. These are too few for a pass.", "A lower arrangement may exist. A fragment that is no step's reactant has seldom had such a start.", "Of 161 random states and tops on covered faces, a search twice as long from another seed found one lower by over 0.1 eV for 29 (18%), by 1.12 eV at most, and only a higher one for 25. It found one for 1 of the 2 that had none.", "In 14 random cases with no spin in the narrower cells, VASP's r²SCAN+rVV10 gave the saddles' heights over their two ends within 0.008 eV of this program's on average (1.0% of their mean size), and 0.04 eV at worst."], "search": "The learned potential PET-MAD relaxed 64 starts, and then 32 changes to the lowest. Some were set aside, as a spectator rose out of contact with the slab (14 starts); a spectator broke up (9 starts). Another learned potential relaxed the lowest again. DFT relaxed 6 of the proposed structures. The given state is from one that was taken from the path of a step.", "reaction": "SiH4(g) → SiH3* + 0.5 H2(g)", "its_energy_eV": {"covered": {"rev-vdW-DF2": -0.82, "r²SCAN+rVV10": -1.02, "optB88-vdW": -0.85, "RPBE": -0.21, "range": "0.81 eV, 112% of their mean size (0.20 eV without RPBE)", "signs": "agree"}, "clean": {"rev-vdW-DF2": -0.9, "r²SCAN+rVV10": -1.05, "optB88-vdW": -0.91, "RPBE": -0.59}}, "rise_from_the_clean_face_eV": {"rev-vdW-DF2": 0.08, "r²SCAN+rVV10": 0.03, "optB88-vdW": 0.05, "RPBE": 0.39, "range": "0.36 eV, 262% of their mean size (0.05 eV without RPBE)", "signs": "too near zero to tell"}, "in_rev-vdW-DF2": {"bonded": "Si to 1 Si", "bonded_on_the_clean_face": "Si to 1 Si", "bonds_to_the_slab_Å": {"Si1–Si(s)": [2.38]}, "own_bonds_Å": {"Si1–H2": 1.49, "Si1–H3": 1.49, "Si1–H4": 1.5}, "bader_charge_e": 0.2, "bader_charges_e": {"Si1": 2.07, "H2": -0.62, "H3": -0.62, "H4": -0.64}, "work_function_eV": {"the_layer_alone": 5.49, "with_it": 5.4}, "wavenumbers_cm-1": "118 146 275 283 488 489 822 911 913 2099 2178 2197", "to_the_nearest_spectators_Å": ["H2–F(l) 2.55", "Si1–F(l) 2.91", "H4–F(l) 3.30"], "structure_Å": "Si1 0.00 0.00 2.20; H2 -1.22 0.68 2.71; H3 0.38 -1.12 3.10; H4 1.14 0.97 2.12; Si(s) -0.25 -0.69 -0.06; F(l) -3.28 2.17 2.50; F(l) -2.19 -1.87 2.63; F(l) 4.38 0.36 2.03"}, "doubts": ["Some of these results are doubtful; see the notes after them."], "notes_on_the_results": {"doubts": ["In rev-vdW-DF2 3 of 6 starts of SiH3* didn't stay as they were. The lowest of those bonded to a spectator, or changed or pushed off one, 0.36 eV above the given state."]}, "run_times": ["a search for a fragment's layers with the learned potential PET-MAD (144 atoms): 4,446 s on 16 vCPUs (AMD EPYC).", "anneals by molecular dynamics, and relaxations with a learned potential, and not DFT (124 atoms): 162 s on one shared H100.", "relaxations with a learned potential, and not DFT, 2 runs (124 to 128 atoms): 1 to 2 s each on one shared H100.", "rev-vdW-DF2 relaxation of a slab in our DFT code, 11 runs (124 to 128 atoms): 159 to 1,069 s each on 16 vCPUs (AMD EPYC, Intel Xeon).", "rev-vdW-DF2 single point on a slab in our DFT code, with a search for lower electronic states, 5 runs (124 to 128 atoms): 79 to 518 s each on 16 vCPUs (AMD EPYC, Intel Xeon).", "a search for a fragment's poses with the learned potential PET-MAD (100 atoms): 115 s on 16 vCPUs (AMD EPYC).", "a search for a fragment's poses among spectators with the learned potential PET-MAD (128 atoms): 935 s on 16 vCPUs (AMD EPYC).", "r²SCAN+rVV10 single point on a slab in our DFT code, with a search for lower electronic states, 3 runs (124 to 128 atoms): 282 to 410 s each on 16 vCPUs (AMD EPYC, Intel Xeon).", "optB88-vdW single point on a slab in our DFT code, with a search for lower electronic states, 3 runs (124 to 128 atoms): 79 to 110 s each on 16 vCPUs (AMD EPYC, Intel Xeon).", "RPBE single point on a slab in our DFT code, with a search for lower electronic states, 3 runs (124 to 128 atoms): 55 to 60 s each on 16 vCPUs (AMD EPYC, Intel Xeon).", "rev-vdW-DF2 force constants of an adsorbate by finite differences in our DFT code (128 atoms): 1,040 s on 16 vCPUs (Intel Xeon)."]}